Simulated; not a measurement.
{"formula": "LaRhPdSb2", "space_group": "P4/nmm", "property": "electric field gradients and quadrupole couplings", "method": {"name": "r²SCAN", "program": "our DFT code", "known_error": "In our tests on 74 crystals, 83 quadrupole couplings of various elements lay typically 10% from the measured ones, and within 25% four times in five, though small ones can be far off."}, "notes": ["The gradients are for atoms at rest. Vzz is the tensor's principal value of largest size. A coupling is the size of eQVzz/h, for the isotope's tabulated quadrupole moment Q (Stone, IAEA, INDC(NDS)-0833, 2021). A site's number counts its element's sites in the structure's order.", "Spin–orbit coupling is left out, which can move the gradients at and beside Sb. In our tests it moved some heavy elements' by next to nothing, and Bi's in Bi₂Se₃ by over half.", "The gradient at Pd is what is left of large parts that cancel. In our repeats of gradients over 0.3 × 10²¹ V/m² that passed our other checks, our DFT code's and VASP's sizes differed by over a quarter at 3 of 36 sites of Pd and 12 of 55 of Pt."], "caution": "Some of these results are doubtful; see the notes after them.", "values": {"sites": {"La": {"Vzz_1e21_V_per_m2": 1.56, "asymmetry": 0.0, "isotope": "139La", "quadrupole_coupling_size_MHz": 7.78, "highest_NQR_line_MHz": 1.67}, "Rh": {"Vzz_1e21_V_per_m2": -4.04, "asymmetry": 0.0}, "Pd": {"Vzz_1e21_V_per_m2": -1.68, "asymmetry": 0.0, "isotope": "105Pd", "quadrupole_coupling_size_MHz": 26.8, "highest_NQR_line_MHz": 8.03}, "Sb1": {"Vzz_1e21_V_per_m2": -14.2, "asymmetry": 0.0, "Vzz_axis": "along c", "isotope": "121Sb", "quadrupole_coupling_size_MHz": 186, "highest_NQR_line_MHz": 55.7}, "Sb2": {"Vzz_1e21_V_per_m2": 0.71, "asymmetry": 0.0, "Vzz_axis": "along c (towards a neighbouring Rh)", "isotope": "121Sb", "quadrupole_coupling_size_MHz": 9.27, "highest_NQR_line_MHz": 2.78}}}, "structure": {"origin_choice": 2, "cell": {"a": 4.625, "c": 10.421}, "sites": [["La", "2c", 0.25, 0.25, 0.2466], ["Rh", "2c", 0.25, 0.25, 0.6157], ["Pd", "2a", 0.75, 0.25, 0], ["Sb", "2b", 0.75, 0.25, 0.5], ["Sb", "2c", 0.25, 0.25, 0.8642]], "relaxed_in": "r²SCAN", "starting_structure": "a calculated one from the Open Quantum Materials Database"}, "ground_state": {"method": "r²SCAN", "program": "our DFT code", "energy_above_hull_meV_per_atom": 0, "magnetic_order": "none"}, "notes_on_the_results": {"notes": ["By Löwdin's projections, Sb1's p orbital along the axis of Vzz holds 1.25 electrons, and the two across it 1.05 each on average; Sb2's p orbital along the axis of Vzz holds 1.15 electrons, and the two across it 1.21 each on average. These counts move charge from anions to cations, so they compare only between sites with like neighbours, and to about 0.03 electron. In our tests an imbalance of under 0.2 electron followed the gradient poorly.", "At La, Rh and Pd, a coarser mesh of k-points may change the gradient by up to a quarter, or by 0.04 × 10²¹ V/m² where it is small."]}, "run_times": {"this_property": ["Our DFT code, r²SCAN single point with electric field gradients (10 atoms, 1,800 k-points): 20 s on 16 vCPUs (AMD EPYC).", "Our DFT code, r²SCAN single point with electric field gradients (10 atoms, 800 k-points): 30 s on 4 vCPUs (AMD EPYC).", "Our DFT code, r²SCAN single point (10 atoms, 384 k-points): 29 s on 4 vCPUs (AMD EPYC).", "Together these used 9.3 vCPU-minutes."]}}